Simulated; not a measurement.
{"material": "amorphous SiO₂/largely crystalline HfO₂ with an oxide layer of 50% Ce and 50% Ge", "family": "dipole layers between amorphous silica and largely crystalline hafnia", "design": {"dopant": "Ge", "codopant": "Ce", "share": 50}, "added_cations_1e14_per_cm2": {"Ce": 3.63, "Ge": 3.63}, "method": "Learned potentials made this structure. NEP89 quenched the two films, and PET-MAD relaxed them, and then, with every mass set to 25 u, melted the middle of the stack at 5000 K, held it at 3200 K for 4.5 ps, cooled it to 1400 K in 9 ps and then to 100 K, and relaxed it. r²SCAN at 500 eV (PAW, Γ point, dipole correction) then relaxed it for up to 12 steps, towards 0.12 eV/Å. Atoms tagged 0 stayed where the potentials put them, and those tagged 2 moved as one body. The undoped stacks' and crystalline oxides' values were calculated beforehand in the DFT code, with the same PAW files. A threshold shift is the vacuum step of a blank, which is the same stack with a layer of HfO₂, less this stack's.", "check_against_measurements": "This method missed its check: for six elements, differences between mean shifts were 0.32 V off, where 0.25 was allowed and predicting no change gives 0.44. That supports a large change's direction, and not its size. The other quantities are unchecked. No measured shift was compared for Ce. No measured shift was compared for Ge.", "limits": "There is no silicon channel, gate metal or fixed charge, and the layer was put at the interface by hand. The potentials have no explicit long-range electrostatics. PET-MAD's energies favour large dipoles more than r²SCAN's do, so it probably exaggerates differences between layers. The slab's free faces can set its gap. The melt's height is fixed by an assumed volume for each oxide, which the added thickness mostly repeats.", "note": "This is one small glass. Its step scatters from glass to glass by 0.6 to 1.2 V, depending on the layer, so only the mean of many is a prediction. A state's shares are as the DFT code divides it among the atoms, and another division would give other shares.", "zero_of_the_shifts": "The blank only adds HfO₂ to HfO₂, which should shift nothing, yet its vacuum step lies 0.26 ± 0.05 V from that of the stack with no layer, for an unknown cause. So the zero of these shifts is unsure by about that much, and those from the blank were mostly more negative than the measured ones.", "threshold_shift_of_all_cells_V": {"mean": -0.392, "standard_error": 0.061, "cells": 122, "mean_from_the_stack_with_no_layer": -0.126}, "r2SCAN": {"vacuum_step_hafnia_less_silica_eV": -1.486, "slab_gap_eV": 1.626, "highest_filled_state_shares": {"O": 0.94, "Si": 0.0, "Hf": 0.04, "Ge": 0.01, "Ce": 0.01}, "lowest_empty_state_shares": {"O": 0.03, "Si": 0.0, "Hf": 0.0, "Ge": 0.0, "Ce": 0.96}, "threshold_shift_V": -0.369, "largest_force_left_eV_per_angstrom": 0.094, "dopants": {"Ce": {"effective_coordination_number": 4.63, "oxygen_bond_angstrom": 2.213, "share_of_its_oxygens_on_Si": 0.76, "share_of_its_oxygens_on_Hf": 0.12}, "Ge": {"effective_coordination_number": 3.96, "oxygen_bond_angstrom": 1.746, "share_of_its_oxygens_on_Si": 0.43, "share_of_its_oxygens_on_Hf": 0.36}}, "Si_O_Si_bridges": 38, "oxygens_on_one_Si": 20, "O_O_bonds": 0}, "structure_from_the_learned_potentials": {"cell_angstrom": [10.5, 10.5, 29.0], "elements": "O O O O O O O O O O Si O O Si O Si O Si Si Si O O Si O Si Si O O O O O O O O O Si Si Si Si O O O O Si Si Si Si O O O O O O Si O Si Si Si O Si Si O O O Si O O O O O O O Hf O O Hf O O O Hf Hf O Hf O Hf Hf Hf Hf O Hf O O Hf O O O Hf Hf Hf O O O O O O O O O O O O Hf Hf O Hf Hf O O O Hf O O Hf O O O O O Hf O O O O O O Hf O O Hf O O O O Hf Ge O Ge Ge Ce O O O Ce O O O O O O Ce Ge O O O O Ce O O", "tags": "000000101001100110010111001110000001011111110011010100101011101010111111111211222211112211212122112222211112221211221211111121212122122122112222111111111111111111111111", "positions_angstrom": [[5.554, 1.892, 6.1], [6.562, 4.452, 5.592], [10.26, 9.547, 7.538], [0.335, 1.472, 8.657], [4.855, 10.169, 7.465], [3.696, 0.195, 5.124], [9.857, 4.774, 11.66], [0.95, 10.071, 5.211], [0.859, 9.675, 9.757], [6.982, 8.707, 7.566], [5.445, 3.518, 6.395], [6.67, 1.493, 18.548], [4.609, 0.096, 12.079], [2.313, 3.588, 6.028], [0.058, 5.784, 7.803], [3.448, 7.58, 9.454], [1.055, 6.538, 12.719], [0.138, 5.9, 6.189], [1.889, 1.726, 8.26], [9.931, 1.641, 16.46], [4.656, 7.613, 8.37], [2.206, 6.907, 8.69], [2.214, 10.24, 10.4], [8.12, 4.021, 9.63], [2.177, 0.62, 5.584], [10.296, 10.442, 8.866], [6.695, 4.043, 18.126], [1.839, 10.214, 11.965], [9.235, 2.25, 11.167], [8.821, 9.131, 5.507], [3.919, 3.954, 5.937], [5.776, 3.847, 7.985], [0.394, 7.495, 5.839], [2.238, 0.575, 7.193], [6.264, 9.827, 5.324], [6.014, 10.022, 11.431], [7.304, 8.705, 5.952], [3.932, 1.03, 13.234], [0.962, 5.962, 9.138], [1.72, 6.34, 15.506], [7.033, 0.793, 11.319], [6.027, 5.453, 9.945], [3.266, 9.105, 9.955], [1.364, 7.29, 14.174], [7.601, 5.665, 6.035], [6.919, 4.729, 8.789], [8.639, 0.724, 11.184], [6.678, 9.014, 12.535], [7.612, 5.646, 7.657], [9.008, 7.288, 12.195], [9.173, 5.46, 5.588], [3.661, 4.295, 14.959], [2.057, 3.175, 7.576], [10.387, 9.056, 5.995], [8.928, 0.059, 9.716], [5.102, 0.3, 5.981], [4.851, 5.48, 11.07], [5.566, 8.991, 8.331], [1.435, 4.608, 9.884], [0.267, 3.568, 14.639], [8.661, 3.758, 11.145], [7.103, 7.134, 5.498], [3.851, 6.706, 10.739], [1.957, 2.213, 5.162], [10.241, 6.4, 11.725], [1.336, 4.87, 5.678], [5.868, 9.433, 9.897], [7.468, 3.934, 12.222], [2.674, 1.925, 12.737], [0.1, 6.818, 10.217], [2.597, 1.238, 9.702], [9.295, 10.383, 12.435], [5.036, 2.726, 18.469], [4.612, 6.275, 16.643], [9.952, 9.353, 18.187], [1.347, 7.169, 22.343], [4.67, 4.371, 19.652], [8.374, 6.938, 20.188], [8.346, 5.804, 23.819], [10.097, 4.504, 23.448], [4.849, 1.92, 22.346], [4.849, 5.801, 23.815], [10.08, 5.508, 19.771], [10.003, 0.348, 15.531], [1.341, 3.059, 18.446], [8.36, 8.147, 18.489], [6.595, 9.753, 23.445], [6.6, 4.508, 23.446], [1.928, 9.206, 16.668], [6.387, 10.463, 19.744], [6.595, 8.28, 22.053], [10.019, 4.054, 18.277], [1.346, 1.918, 22.348], [3.015, 7.305, 18.368], [1.346, 8.609, 23.868], [8.345, 0.551, 23.823], [4.994, 7.889, 17.932], [10.07, 0.216, 19.753], [10.095, 9.755, 23.446], [3.098, 3.03, 22.062], [10.097, 3.03, 22.06], [8.344, 8.61, 23.865], [4.85, 3.36, 23.873], [1.258, 1.695, 20.191], [1.264, 6.92, 20.178], [4.911, 6.872, 20.121], [2.589, 4.645, 17.679], [4.843, 0.551, 23.818], [10.097, 8.28, 22.056], [3.097, 8.282, 22.056], [10.392, 2.315, 13.66], [8.346, 7.168, 22.341], [3.053, 5.74, 19.685], [1.462, 9.644, 19.666], [4.846, 7.169, 22.342], [3.098, 4.504, 23.448], [8.288, 4.417, 20.054], [1.348, 5.8, 23.816], [3.067, 1.886, 18.356], [6.528, 5.451, 19.735], [7.597, 6.348, 14.182], [4.961, 2.402, 16.551], [1.162, 8.192, 18.258], [1.443, 4.395, 19.937], [8.348, 3.361, 23.873], [8.664, 1.718, 20.212], [10.094, 5.752, 21.861], [0.68, 2.736, 16.079], [8.347, 1.918, 22.348], [4.822, 1.541, 20.253], [1.346, 3.358, 23.876], [3.089, 0.502, 21.862], [8.284, 9.658, 20.017], [3.097, 5.753, 21.862], [10.092, 0.502, 21.863], [3.03, 0.44, 19.786], [4.846, 8.609, 23.869], [6.594, 0.503, 21.862], [8.309, 2.882, 18.608], [6.638, 9.149, 18.196], [1.344, 0.55, 23.82], [6.598, 5.753, 21.858], [6.6, 3.031, 22.059], [3.095, 9.756, 23.446], [5.02, 3.202, 15.065], [5.473, 5.853, 12.529], [6.78, 5.075, 13.327], [3.211, 9.229, 15.473], [8.133, 5.596, 16.257], [2.712, 8.216, 14.097], [9.647, 4.654, 15.084], [3.198, 0.251, 14.52], [8.334, 8.46, 13.786], [6.474, 4.187, 14.834], [3.97, 4.146, 11.266], [5.084, 2.032, 13.778], [10.083, 6.77, 18.161], [1.448, 4.256, 13.806], [10.367, 1.453, 18.066], [0.697, 0.292, 13.662], [3.154, 5.466, 16.17], [0.092, 8.319, 14.303], [4.484, 9.611, 19.328], [8.344, 7.629, 16.267], [6.778, 6.643, 18.13], [1.954, 3.746, 11.815], [4.704, 8.986, 16.269], [8.543, 2.425, 16.601]]}, "structure_after_r2SCAN": {"cell_angstrom": [10.5, 10.5, 29.0], "elements": "O O O O O O O O O O Si O O Si O Si O Si Si Si O O Si O Si Si O O O O O O O O O Si Si Si Si O O O O Si Si Si Si O O O O O O Si O Si Si Si O Si Si O O O Si O O O O O O O Hf O O Hf O O O Hf Hf O Hf O Hf Hf Hf Hf O Hf O O Hf O O O Hf Hf Hf O O O O O O O O O O O O Hf Hf O Hf Hf O O O Hf O O Hf O O O O O Hf O O O O O O Hf O O Hf O O O O Hf Ge O Ge Ge Ce O O O Ce O O O O O O Ce Ge O O O O Ce O O", "tags": "000000101001100110010111001110000001011111110011010100101011101010111111111211222211112211212122112222211112221211221211111121212122122122112222111111111111111111111111", "positions_angstrom": [[5.554, 1.892, 6.1], [6.562, 4.452, 5.592], [10.26, 9.547, 7.538], [0.335, 1.472, 8.657], [4.855, 10.169, 7.465], [3.696, 0.195, 5.124], [9.911, 4.789, 11.565], [0.95, 10.071, 5.211], [0.862, 9.698, 9.775], [6.982, 8.707, 7.566], [5.445, 3.518, 6.395], [6.697, 1.526, 18.269], [4.622, 0.11, 11.967], [2.313, 3.588, 6.028], [0.058, 5.784, 7.803], [3.431, 7.596, 9.412], [1.11, 6.552, 12.6], [0.138, 5.9, 6.189], [1.889, 1.726, 8.26], [9.893, 1.657, 16.232], [4.656, 7.613, 8.37], [2.174, 7.009, 8.614], [2.248, 10.248, 10.362], [8.132, 4.004, 9.581], [2.177, 0.62, 5.584], [10.296, 10.442, 8.866], [6.722, 4.071, 17.878], [1.925, 10.195, 11.935], [9.252, 2.265, 11.099], [8.821, 9.131, 5.507], [3.919, 3.954, 5.937], [5.776, 3.847, 7.985], [0.394, 7.495, 5.839], [2.238, 0.575, 7.193], [6.264, 9.827, 5.324], [6.05, 10.048, 11.384], [7.304, 8.705, 5.952], [3.957, 1.073, 13.09], [0.973, 6.037, 9.094], [1.775, 6.412, 15.363], [7.042, 0.84, 11.282], [6.064, 5.511, 9.921], [3.292, 9.121, 9.908], [1.46, 7.35, 14.012], [7.601, 5.665, 6.035], [6.919, 4.729, 8.789], [8.645, 0.75, 11.131], [6.723, 9.073, 12.504], [7.612, 5.646, 7.657], [9.036, 7.28, 12.184], [9.173, 5.46, 5.588], [3.753, 4.405, 14.684], [2.057, 3.175, 7.576], [10.387, 9.056, 5.995], [8.911, 0.056, 9.68], [5.102, 0.3, 5.981], [4.861, 5.507, 11.004], [5.566, 8.991, 8.331], [1.509, 4.704, 9.826], [0.271, 3.601, 14.464], [8.7, 3.778, 11.084], [7.103, 7.134, 5.498], [3.785, 6.668, 10.677], [1.957, 2.213, 5.162], [10.26, 6.42, 11.661], [1.336, 4.87, 5.678], [5.905, 9.426, 9.881], [7.513, 4.015, 12.146], [2.672, 1.944, 12.626], [0.091, 6.877, 10.162], [2.614, 1.25, 9.687], [9.336, 10.414, 12.359], [5.057, 2.76, 18.216], [4.684, 6.28, 16.46], [10.004, 9.374, 17.936], [1.385, 7.179, 22.07], [4.7, 4.4, 19.401], [8.42, 6.956, 19.931], [8.385, 5.813, 23.546], [10.135, 4.514, 23.174], [4.888, 1.93, 22.073], [4.888, 5.81, 23.542], [10.12, 5.529, 19.502], [9.928, 0.344, 15.335], [1.37, 3.066, 18.196], [8.404, 8.198, 18.256], [6.633, 9.763, 23.172], [6.638, 4.517, 23.173], [1.98, 9.266, 16.426], [6.435, 10.508, 19.48], [6.634, 8.29, 21.78], [10.043, 4.083, 18.014], [1.384, 1.928, 22.074], [3.052, 7.336, 18.115], [1.384, 8.619, 23.595], [8.383, 0.561, 23.549], [5.05, 7.907, 17.719], [10.117, 0.226, 19.5], [10.133, 9.764, 23.173], [3.136, 3.04, 21.788], [10.135, 3.04, 21.786], [8.382, 8.62, 23.592], [4.889, 3.37, 23.599], [1.283, 1.706, 19.921], [1.286, 6.939, 19.893], [4.962, 6.896, 19.837], [2.643, 4.643, 17.424], [4.882, 0.561, 23.545], [10.135, 8.29, 21.783], [3.135, 8.291, 21.783], [10.384, 2.374, 13.478], [8.385, 7.178, 22.067], [3.084, 5.755, 19.415], [1.514, 9.663, 19.376], [4.884, 7.178, 22.068], [3.136, 4.514, 23.175], [8.322, 4.434, 19.792], [1.386, 5.809, 23.543], [3.091, 1.91, 18.104], [6.563, 5.469, 19.477], [7.582, 6.44, 14.098], [4.946, 2.436, 16.305], [1.197, 8.202, 17.98], [1.479, 4.414, 19.668], [8.386, 3.371, 23.599], [8.676, 1.72, 19.955], [10.132, 5.761, 21.587], [0.682, 2.714, 15.862], [8.385, 1.928, 22.074], [4.861, 1.566, 19.979], [1.384, 3.368, 23.602], [3.128, 0.512, 21.588], [8.328, 9.682, 19.765], [3.135, 5.763, 21.588], [10.131, 0.512, 21.589], [3.072, 0.451, 19.516], [4.885, 8.618, 23.596], [6.632, 0.512, 21.588], [8.335, 2.898, 18.375], [6.683, 9.183, 17.949], [1.382, 0.56, 23.547], [6.637, 5.762, 21.585], [6.638, 3.041, 21.785], [3.134, 9.766, 23.173], [5.064, 3.262, 14.842], [5.462, 5.922, 12.462], [6.805, 5.169, 13.213], [3.29, 9.25, 15.267], [8.186, 5.641, 16.091], [2.858, 8.193, 13.909], [9.669, 4.707, 14.883], [3.269, 0.299, 14.388], [8.415, 8.549, 13.745], [6.536, 4.225, 14.692], [4.063, 4.127, 11.192], [5.126, 2.094, 13.559], [10.094, 6.778, 17.88], [1.491, 4.291, 13.716], [10.33, 1.488, 17.832], [0.753, 0.369, 13.546], [3.217, 5.508, 15.95], [0.222, 8.407, 14.15], [4.539, 9.633, 19.097], [8.406, 7.727, 16.052], [6.865, 6.67, 17.876], [2.033, 3.814, 11.719], [4.773, 9.019, 16.07], [8.536, 2.489, 16.346]]}, "run_times": ["melt and quench of 2 cells with the learned potential PET-MAD, 64 runs (168 atoms): 2,917 to 5,629 s each on 4 vCPUs (AMD EPYC, Intel Xeon).", "r²SCAN relaxation, 128 runs (168 atoms): 474 to 12,619 s each on 16 vCPUs (AMD EPYC, Intel Xeon).", "HSE06 single point, 4 runs (168 atoms): 518 to 1,249 s each on 16 vCPUs (AMD EPYC, Intel Xeon)."]}